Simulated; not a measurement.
{"material": "A free film of cubic (Fm-3m) HfO2 with (111) faces, 3 layers of cations thick, at its crystal's own lattice, bare", "series": ["A free film of HfO2 with faces that come from the fluorite cube's {111}, 3 layers of cations thick, at its crystal's own lattice, bare. What changes is the phase and its face.", "A free film of cubic (Fm-3m) HfO2 with (111) faces, at its crystal's own lattice, bare. What changes is the thickness.", "A free film of a compound in the phase cubic (Fm-3m) with (111) faces, 3 layers of cations thick, at its crystal's own lattice, bare. What changes is the compound."], "method": "Plane-wave PAW DFT in VASP 6.6.1, with static nuclei and a 600 eV cutoff, on a neutral periodic film of Hf12O24 with 14 Å of vacuum and a dipole correction. It was cut from the crystal's r²SCAN+rVV10 structure (indexed on a cell of 5.040, 5.040 and 5.040 Å at 90.0°, 90.0° and 90.0°), with a face of 7.127 × 7.127 Å at 60.0°. Energies are on a 1×2 k-mesh that is shifted off Γ. Levels are on a 2×2 one with Γ, which can miss a band's edge, and so are HSE06's energies, as differences from r²SCAN+rVV10's. One-shot HSE06 is HSE06's energy and levels on r²SCAN+rVV10's orbitals, without self-consistency. There is no vibrational energy, substrate or electrode. The learned potential PET-MAD, with an electrostatic term of ours, relaxed 229 arrangements of a face on 1 cut between the layers of cations, with the inside held, and then 16 whole films. With its steps, r²SCAN+rVV10 relaxed 3 structures, and this is the lowest that keeps the phase. The others ended -0.13 and -0.13 eV from it. No larger cell was searched, and no other phase unless the film fell into it. It was held to the symmetry that it was cut with. The other functionals' values are single points on that structure and on its crystal's. By our own marks, a film keeps its phase if at most a twentieth of its middle layers' bonds break, as few are new, and as vectors they lie within 0.11 Å of the crystal's on average. A bond that moves by over 1.2 Å counts as broken.", "known_errors": ["r²SCAN+rVV10's bare surface energies, as means over Wulff shapes, against 17 measured on oxides, nearly all by calorimetry on powders: 28% off on average (our mark is 25%), and 7 are too large in size; the changes between them are 79% off (mark 50%), and 37 of 49 go the right way. This missed our marks. The measurements disagree too: monoclinic ZrO2 has 3.45 J/m² by its heat of solution (Radha et al., 2009), and 1.93 by that of adsorbing water (Drazin and Castro, 2015).", "r²SCAN+rVV10's shifts of the outer atoms, against 18 from diffraction on TiO2, Al2O3, MgO and ZnO: 64% off on average (our mark is 40%), and 12 are too large in size; 16 of 18 have the right sign. This missed our marks.", "The crystals' ionisation energies in HSE06, one-shot or self-consistent, against 9 from photoemission on oxides and GaN: 7% off on average (our mark is 10%), and 3 are too large in size; the changes between them are 71% off (mark 50%), and 24 of 27 go the right way. This missed our marks.", "A search with twice the effort, from another seed, found a lower form, by over 0.02 J/m², in 0 of 40 bare films that keep their phase. The largest gain was 0.00 J/m², or 0% of their mean surface energy.", "The records give the forms so found, but a film with no such start may have missed as much.", "In PBEsol, Quantum ESPRESSO's energies for each area differ from VASP's by 1.1% on average, in 82 of our bare films.", "On average over the 348 of our bare HfO2 films that had both, one-shot HSE06 differs from self-consistent HSE06 by 0.3% in the energy for each area, +0.05 eV (+0.6%) in the ionisation energy and +0.13 eV (+2.5%) in the gap.", "Another code, our DFT code, with its own PAW files, puts the polar, antipolar and tetragonal crystals' r²SCAN+rVV10 energies over the monoclinic's within 2.1 meV per cation of VASP's, and within 3.5%."], "thickness_at_the_crystal's_density_nm": 0.87, "r²SCAN+rVV10_phase": "Of the 64 bonds that its middle has as cut, it has broken 0, and it has made 0 new. As vectors they lie 0.01 Å from the crystal's. The coordination there is 8.0. So it keeps its phase, but only while its symmetry is held. Without its symmetry, the lowest film that was found lies 0.13 eV a cell (11 meV per cation) lower in r²SCAN+rVV10, at the same lattice. Of the 64 bonds that that one's middle has as cut, it has broken 0, and it has made 0 new. As vectors they lie 0.16 Å from the crystal's. The coordination there is 7.5. So it has left its phase, as it was cut. Of the compound's crystals that we calculated, each turned and strained to fit, the nearest to its middle is tetragonal (P4₂/nmc), with the atoms a root-mean-square 0.08 Å off, and the next is cubic (Fm-3m), at 0.12 Å.", "energies": {"about": "The film's energy over that of its crystal, for the area of its two faces, so it's their mean.", "surface_energy_J_per_m2": {"r²SCAN+rVV10": 1.345, "r²SCAN": 1.094, "PBEsol": 1.05, "LDA": 1.306, "one-shot HSE06": 0.989, "HSE06": 0.987, "spread_as_percent_of_the_main_value": 27}, "the_compound's_usual_phase": "monoclinic (P2₁/c)", "the_film's_energy_over_that_phase's_crystal_meV_per_cation": {"r²SCAN+rVV10": 818.8, "r²SCAN": 734.1, "PBEsol": 683.8, "LDA": 763.6, "one-shot HSE06": 690.6, "HSE06": 688.9}, "its_own_crystal's_part_of_that_meV_per_cation": {"r²SCAN+rVV10": 203.1, "r²SCAN": 233.2, "PBEsol": 203.4, "LDA": 166.0, "one-shot HSE06": 238.1, "HSE06": 237.2}}, "r²SCAN+rVV10_stress": {"about": "The film's stress beyond its crystal's, as the mean of its two faces. It's positive where a face would shrink, and x is along the cell's first axis.", "surface_stress_N_per_m": {"xx": 6.18, "yy": 6.17, "xy": -0.01}}, "levels_eV": {"the_top's_vacuum_over_the_bottom's": {"r²SCAN+rVV10": 0.0, "r²SCAN": 0.0, "PBEsol": 0.0, "LDA": 0.0, "HSE06": 0.0}, "about_the_edges": "Against the vacuum beside each face. The film's own edges are its last filled and first empty levels, wherever in the film they lie. The crystal's edges are those of the bulk, placed by the mean potential at the middle layers' cations, so they leave out surface states and confinement.", "the_film's_own_edges": {"r²SCAN+rVV10": {"top": {"ionisation_energy": 7.23, "electron_affinity": 2.53}, "bottom": {"ionisation_energy": 7.23, "electron_affinity": 2.53}, "gap": 4.7}, "one-shot HSE06": {"top": {"ionisation_energy": 7.94, "electron_affinity": 2.05}, "bottom": {"ionisation_energy": 7.94, "electron_affinity": 2.05}, "gap": 5.89}, "HSE06": {"top": {"ionisation_energy": 7.89, "electron_affinity": 2.11}, "bottom": {"ionisation_energy": 7.89, "electron_affinity": 2.11}, "gap": 5.78}}, "the_crystal's_edges": {"r²SCAN+rVV10": {"top": {"ionisation_energy": 7.14, "electron_affinity": 2.85}, "bottom": {"ionisation_energy": 7.14, "electron_affinity": 2.85}, "gap": 4.3}, "one-shot HSE06": {"top": {"ionisation_energy": 7.84, "electron_affinity": 2.39}, "bottom": {"ionisation_energy": 7.84, "electron_affinity": 2.39}, "gap": 5.45}, "HSE06": {"top": {"ionisation_energy": 7.8, "electron_affinity": 2.45}, "bottom": {"ionisation_energy": 7.8, "electron_affinity": 2.45}, "gap": 5.35}}}, "r²SCAN+rVV10_structure": {"about": "Coordinations are Hoppe's effective ones, with their weighted bond lengths. An anion's charge is Bader's, with its hydrogens'. A face's anions are those down to 1.2 Å under its outer layer of cations.", "space_group_within_0.05_A": "P-3m1", "its_cut_leaves_two_like_faces": true, "the_crystal": {"coordination": 8.0, "bond_A": 2.182, "bader_charge_e": 2.7, "anions": ["8 O on 4 cations at 2.18 Å, -1.35 e"]}, "layers_of_cations_from_the_top": {"coordination": [7.0, 8.0, 7.0], "bond_A": [2.183, 2.174, 2.183], "bader_charge_e": [2.69, 2.7, 2.69]}, "spacings_between_them_A": [2.872, 2.872], "their_changes_from_the_crystal's_percent": [-1.3, -1.3], "each_face's_anions_and_any_foreign_ones_inside": {"top": ["4 O on 3 cations at 2.20 Å, -1.35 e", "4 O on 4 cations at 2.17 Å, -1.35 e"], "bottom": ["4 O on 3 cations at 2.20 Å, -1.35 e", "4 O on 4 cations at 2.17 Å, -1.35 e"]}, "cell_A": [[7.127, 0.0, 0.0], [3.564, 6.172, 0.0], [0.0, 0.0, 21.3]], "fractional_positions": {"O": "0.8333 0.8333 0.6718; 0.3333 0.3333 0.6718; 0.8333 0.3333 0.6718; 0.3333 0.8333 0.6718; 0.0000 0.0000 0.6007; 0.5000 0.5000 0.6007; 0.5000 0.0000 0.6007; 0.0000 0.5000 0.6007; 0.1667 0.1667 0.5345; 0.6667 0.6667 0.5345; 0.1667 0.6667 0.5345; 0.6667 0.1667 0.5345; 0.3333 0.3333 0.4655; 0.8333 0.8333 0.4655; 0.8333 0.3333 0.4655; 0.3333 0.8333 0.4655; 0.5000 0.5000 0.3993; 0.0000 0.0000 0.3993; 0.5000 0.0000 0.3993; 0.0000 0.5000 0.3993; 0.1667 0.1667 0.3282; 0.6667 0.6667 0.3282; 0.1667 0.6667 0.3282; 0.6667 0.1667 0.3282", "Hf": "0.6667 0.6667 0.6349; 0.6667 0.1667 0.6349; 0.1667 0.6667 0.6349; 0.1667 0.1667 0.6349; 0.0000 0.0000 0.5000; 0.0000 0.5000 0.5000; 0.5000 0.0000 0.5000; 0.5000 0.5000 0.5000; 0.3333 0.3333 0.3651; 0.3333 0.8333 0.3651; 0.8333 0.3333 0.3651; 0.8333 0.8333 0.3651"}}, "run_times": ["a crystal's r²SCAN+rVV10 relaxation in VASP, with steps from PET-MAD, 6 runs (12 atoms): 264 to 519 s each on 8 vCPUs (AMD EPYC).", "a search of the faces with the learned potential PET-MAD, 2 runs (36 atoms): 185 to 413 s each on 16 vCPUs (AMD EPYC, Intel Xeon).", "a film's r²SCAN+rVV10 relaxation in VASP, with steps from PET-MAD, 3 runs (36 atoms): 392 to 850 s each on 16 vCPUs (AMD EPYC, Intel Xeon).", "a film's single points in VASP, in r²SCAN+rVV10, r²SCAN, PBEsol and the LDA, with Bader's charges by critic2 (36 atoms): 486 s on 16 vCPUs (AMD EPYC).", "a film's one-shot HSE06 single point in VASP, after one in r²SCAN+rVV10 (36 atoms): 467 s on 16 vCPUs (Intel Xeon).", "a film's HSE06 single point in VASP, after one in r²SCAN+rVV10 (36 atoms): 1,462 s on 32 vCPUs (AMD EPYC).", "a crystal's single points in VASP, in r²SCAN+rVV10, r²SCAN, PBEsol and the LDA, with Bader's charges by critic2, 2 runs (12 atoms): 202 to 262 s each on 8 vCPUs (AMD EPYC).", "a crystal's one-shot HSE06 single point in VASP, after one in r²SCAN+rVV10, 3 runs (12 atoms): 135 to 287 s each on 8 vCPUs (AMD EPYC).", "a crystal's HSE06 single point in VASP, after one in r²SCAN+rVV10, 3 runs (12 atoms): 523 to 681 s each on 32 vCPUs (AMD EPYC, Intel Xeon).", "a crystal's r²SCAN+rVV10 relaxation in VASP, with steps from PET-MAD, 3 runs (12 to 24 atoms): 415 to 482 s each on 16 vCPUs (AMD EPYC).", "a crystal's single points in VASP, in r²SCAN+rVV10, r²SCAN, PBEsol and the LDA, with Bader's charges by critic2 (12 atoms): 176 s on 16 vCPUs (AMD EPYC)."]}